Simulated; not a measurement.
{"material": "Ba₀.₅Ca₀.₅SnO₃/Ba₀.₅Ca₀.₅Zr₀.₂₅Hf₀.₇₅O₃ on Ba₀.₅Ca₀.₅SnO₃(001)", "family": "junctions of perovskite oxides", "design": {"substrate": "Ba0.5Ca0.5SnO3", "face": "001", "first": "Ba0.5Ca0.5SnO3", "second": "Ba0.5Ca0.5Zr0.25Hf0.75O3"}, "junction": "Ba₀.₅Ca₀.₅SnO₃/Ba₀.₅Ca₀.₅Zr₀.₂₅Hf₀.₇₅O₃ on Ba₀.₅Ca₀.₅SnO₃(001)", "structure": "perovskite", "substrate": "Ba₀.₅Ca₀.₅SnO₃", "face": "(001)", "method": {"program": "dft", "version": "0.2.0 for most permittivities and relaxations of superlattices", "settings": "PAW at 520 eV. Each layer is relaxed in r²SCAN as a strained bulk crystal. Its band edges are those of a dielectric-dependent hybrid, which is PBE0 with its share of exact exchange set once to the inverse of the layer's electronic permittivity in r²SCAN. r²SCAN adds the shifts from a finer k-mesh and from spin–orbit coupling. The potentials at the atoms of an r²SCAN superlattice line up the two layers, whose middles are held while the interfaces relax, and the barriers are the mean of its two interfaces'."}, "check_against_measurements": {"summary": "The barrier for holes was compared with five measured junctions (Schafranek et al., 2011; Treske et al., 2015; Baniecki et al., 2017; Kim et al., 2019; Hoffmann et al., 2026), which are too few for a verdict. Two of the five are photoemission values that their authors think 0.3 and 0.4 eV too small, and two more junctions were left out since laboratories disagree. Its mean error was 0.58 eV in a value, more than the measured values' mean size of 0.34 eV, and 0.43 eV in a change between two junctions, which beats predicting no change (0.73 eV) only through one of the five. Two barriers calculated as 1.1 eV were measured as 0.16 and 0.30 eV, and one calculated as −0.54 eV as 0.15 eV. HSE06, which hadn't been chosen beforehand, did better on the same five, with 0.37 eV in a value and 0.16 eV in a change. The barrier for electrons did worse than predicting no change, with a mean error of 1.2 eV on six junctions, whose values were derived from valence offsets and gaps, or from tunnelling fits that their authors call underestimates (Kim et al., 2017 and 2019; Cho et al., 2021). Alloys and the gaps are unchecked.", "properties": {"barrier for holes": {"bar": "missed, with too few cases, an error in a change of 0.43 eV, against a bar of 0.35 and 0.73 for predicting no change, and an error in a value of 0.58 eV, against a bar of 0.17", "least_change_taken_as_resolved": "0.75 eV"}}, "failed": {"barrier for electrons": "an error in a change of 0.83 eV, against a bar of 0.13 and 0.27 for predicting no change"}}, "warnings": "An alloy is one small ordered cell, the interfaces are undoped, and the atoms don't vibrate. Whether a layer could be grown, or would relax its strain, separate or take another structure, is untested. Each bulk layer keeps a centre of inversion, so a ferroelectric is calculated unpolarised. The superlattice's free planes can polarise. In five junctions with a titanate, barring their moves in the plane changed the r²SCAN line-up by up to 0.05 eV. Relaxed in the DFT code's r²SCAN, eleven alloys' lattice constants lay from 0.1% below to 0.8% above the interpolated ones, so an alloy's strains can be out by that much. Two B cations in equal amounts are in rock-salt order, whose gap may be far from a random alloy's. The layers share an AO plane at one interface and a BO₂ plane at the other, and the barriers are the mean of the two. Those planes leave no charge even where the cations' valences differ, so any electron gas is left out.", "definitions": "The barrier for electrons is the second layer's conduction edge less the first's, and that for holes is the first's valence edge less the second's. Of the four methods, the last is the result, and the only one that the check against measurements speaks of. The substrate only sets the lattice in the plane. Strain is positive under tension, against a lattice that in an alloy is interpolated linearly between calculated ones.", "barriers_from_the_first_layer_into_the_second_eV": {"r²SCAN": {"electrons": 1.859, "holes": -0.041}, "HSE06": {"electrons": 2.055, "holes": -0.11}, "dielectric-dependent hybrid": {"electrons": 2.066, "holes": -0.159}, "that hybrid with spin–orbit coupling": {"electrons": 2.046, "holes": -0.19}}, "calculated_alignment": "staggered (type II)", "layers": [{"material": "Ba₀.₅Ca₀.₅SnO₃", "is_an_ordered_model_of_an_alloy": true, "strains_along_the_cell_vectors_in_the_plane_percent": [0.0, 0.0], "principal_strains_in_the_plane_percent": [0.0, 0.0], "strain_along_the_growth_percent": 0.81, "mean_bonds_A": {"Sn–O": 2.065}, "mean_B_O_B_angles_degrees": {"in the plane": 159.3, "across the plane": 157.4}, "electronic_permittivity_r2scan": 4.14, "share_of_exact_exchange": 0.241, "orbitals_of_the_edges_r2scan": {"valence": {"O 2p": 0.985, "Ba 5p": 0.012}, "conduction": {"O 2s": 0.235, "O 2p": 0.198, "Sn 5s": 0.473, "Ba 5s": 0.005, "Ba 6s": 0.048, "Ca 4s": 0.038}}, "gap_eV": {"r²SCAN": 2.462, "HSE06": 3.368, "dielectric-dependent hybrid": 4.002, "that hybrid with spin–orbit coupling": 4.005}, "structure_before_relaxing_A": {"symbols": ["O", "O", "O", "O", "O", "O", "O", "O", "O", "O", "O", "O", "Sn", "Sn", "Sn", "Sn", "Ba", "Ca", "Ba", "Ca"], "cell": [[5.717, 0.0, 0.0], [0.0, 5.717, 0.0], [0.0, 0.0, 8.086]], "positions": [[1.286325, 1.572175, -0.202126], [4.144825, 1.286325, 0.202126], [1.572175, 4.430675, -0.202126], [4.430675, 4.144825, 0.202126], [0.285883, 0.0, 2.0215], [2.572617, 2.8585, 2.0215], [1.286325, 1.572175, 4.245126], [4.144825, 1.286325, 3.840874], [1.572175, 4.430675, 4.245126], [4.430675, 4.144825, 3.840874], [-0.285883, 0.0, 6.0645], [3.144383, 2.8585, 6.0645], [0.0, 0.0, 0.0], [2.8585, 2.8585, 0.0], [0.0, 0.0, 4.043], [2.8585, 2.8585, 4.043], [2.8585, 0.0, 2.0215], [0.0, 2.8585, 2.0215], [2.8585, 0.0, 6.0645], [0.0, 2.8585, 6.0645]]}, "structure_after_relaxing_A": {"symbols": ["O", "O", "O", "O", "O", "O", "O", "O", "O", "O", "O", "O", "Sn", "Sn", "Sn", "Sn", "Ba", "Ca", "Ba", "Ca"], "cell": [[5.717, 0.0, 0.0], [0.0, 5.717, 0.0], [0.0, 0.0, 8.15131]], "positions": [[1.188573, 1.669909, 7.783559], [4.117809, 1.259318, 0.001447], [1.599191, 4.457682, 8.149864], [4.528427, 4.047091, 0.367752], [0.172769, 0.368871, 2.037828], [2.488313, 2.687357, 2.037828], [1.188573, 1.669909, 4.443407], [4.117809, 1.259318, 4.074209], [1.599191, 4.457682, 4.077102], [4.528427, 4.047091, 3.707904], [5.544231, -0.368871, 6.113483], [3.228687, 3.029643, 6.113483], [-0.0, 0.0, -0.0], [2.8585, 2.8585, -0.0], [-0.0, 0.0, 4.075655], [2.8585, 2.8585, 4.075655], [2.915567, -0.057681, 2.037828], [0.082565, 2.774778, 2.037828], [2.801433, 0.057681, 6.113483], [-0.082565, 2.942222, 6.113483]]}}, {"material": "Ba₀.₅Ca₀.₅Zr₀.₂₅Hf₀.₇₅O₃", "is_an_ordered_model_of_an_alloy": true, "strains_along_the_cell_vectors_in_the_plane_percent": [-1.14, -1.14], "principal_strains_in_the_plane_percent": [-1.14, -1.14], "strain_along_the_growth_percent": 1.59, "mean_bonds_A": {"Zr–O": 2.097, "Hf–O": 2.083}, "mean_B_O_B_angles_degrees": {"in the plane": 155.7, "across the plane": 157.7}, "electronic_permittivity_r2scan": 4.27, "share_of_exact_exchange": 0.234, "orbitals_of_the_edges_r2scan": {"valence": {"O 2p": 0.973, "Hf 4f": 0.006, "Ba 5p": 0.017}, "conduction": {"O 2p": 0.036, "Zr 4d": 0.33, "Hf 5d": 0.633}}, "gap_eV": {"r²SCAN": 4.279, "HSE06": 5.313, "dielectric-dependent hybrid": 5.909, "that hybrid with spin–orbit coupling": 5.861}, "structure_before_relaxing_A": {"symbols": ["O", "O", "O", "O", "O", "O", "O", "O", "O", "O", "O", "O", "Zr", "Hf", "Hf", "Hf", "Ba", "Ca", "Ba", "Ca"], "cell": [[5.717, 0.0, 0.0], [0.0, 5.717, 0.0], [0.0, 0.0, 8.234517]], "positions": [[1.286325, 1.572175, -0.205873], [4.144825, 1.286325, 0.205873], [1.572175, 4.430675, -0.205873], [4.430675, 4.144825, 0.205873], [0.285836, 0.0, 2.058629], [2.572664, 2.8585, 2.058629], [1.286325, 1.572175, 4.323131], [4.144825, 1.286325, 3.911385], [1.572175, 4.430675, 4.323131], [4.430675, 4.144825, 3.911385], [-0.285836, 0.0, 6.175887], [3.144336, 2.8585, 6.175887], [0.0, 0.0, 0.0], [2.8585, 2.8585, 0.0], [0.0, 0.0, 4.117258], [2.8585, 2.8585, 4.117258], [2.8585, 0.0, 2.058629], [0.0, 2.8585, 2.058629], [2.8585, 0.0, 6.175887], [0.0, 2.8585, 6.175887]]}, "structure_after_relaxing_A": {"symbols": ["O", "O", "O", "O", "O", "O", "O", "O", "O", "O", "O", "O", "Zr", "Hf", "Hf", "Hf", "Ba", "Ca", "Ba", "Ca"], "cell": [[5.717, 0.0, 0.0], [0.0, 5.717, 0.0], [-0.003417, 0.004373, 8.30798]], "positions": [[1.152908, 1.719193, 7.903305], [4.046469, 1.196407, -0.002683], [1.667114, 4.524966, 8.310663], [4.560674, 4.00218, 0.404675], [0.175589, 0.374583, 2.087485], [2.492345, 2.682043, 2.077637], [1.165141, 1.694529, 4.546401], [4.070731, 1.216834, 4.157588], [1.642851, 4.504538, 4.150392], [4.548442, 4.026844, 3.761579], [5.537994, -0.370211, 6.220495], [3.221238, 3.039329, 6.230343], [0.0, -0.0, -0.0], [2.8585, 2.8585, -0.0], [-0.001709, 0.002186, 4.15399], [2.856791, 2.860686, 4.15399], [2.92605, -0.066019, 2.081707], [0.085447, 2.77609, 2.092369], [2.787533, 0.070392, 6.226272], [-0.088864, 2.945283, 6.215611]]}}], "superlattice": {"thicknesses_A": {"Ba₀.₅Ca₀.₅SnO₃": 22.4, "Ba₀.₅Ca₀.₅Zr₀.₂₅Hf₀.₇₅O₃": 27.0}, "atoms_held": [1, 3, 6, 8, 11, 14, 17, 20, 23, 26, 29, 31, 34, 36, 39, 42, 45, 48, 51, 53, 56, 59, 63, 66, 70, 73, 76, 79, 82, 85, 89, 92, 95, 98, 102, 105, 108, 111, 115, 118], "structure_before_relaxing_A": {"symbols": ["O", "O", "O", "O", "O", "O", "O", "O", "O", "O", "O", "O", "O", "O", "O", "O", "O", "O", "O", "O", "O", "O", "O", "O", "O", "O", "O", "O", "O", "O", "O", "O", "O", "Sn", "Sn", "Sn", "Sn", "Sn", "Sn", "Sn", "Sn", "Sn", "Sn", "Sn", "Ba", "Ba", "Ba", "Ca", "Ca", "Ca", "Ba", "Ba", "Ca", "Ca", "Ca", "O", "O", "O", "O", "O", "O", "O", "O", "O", "O", "O", "O", "O", "O", "O", "O", "O", "O", "O", "O", "O", "O", "O", "O", "O", "O", "O", "O", "O", "O", "O", "O", "O", "O", "O", "O", "O", "O", "O", "Zr", "Zr", "Zr", "Hf", "Hf", "Hf", "Hf", "Hf", "Hf", "Hf", "Hf", "Hf", "Hf", "Ba", "Ba", "Ba", "Ca", "Ca", "Ca", "Ba", "Ba", "Ba", "Ba", "Ca", "Ca", "Ca"], "cell": [[5.717, 0.0, 0.0], [0.0, 5.717, 0.0], [-0.011105, 0.014212, 49.417038]], "positions": [[1.177468, 1.684121, 49.049286], [1.188573, 1.669909, 7.783559], [1.188573, 1.669909, 15.934869], [4.117809, 1.259318, 8.152757], [4.117809, 1.259318, 16.304067], [1.588086, 4.471894, 49.415591], [1.599191, 4.457682, 8.149864], [1.599191, 4.457682, 16.301174], [4.528427, 4.047091, 8.519062], [4.528427, 4.047091, 16.670372], [0.172769, 0.368871, 2.037828], [0.172769, 0.368871, 10.189138], [0.172769, 0.368871, 18.340448], [2.488313, 2.687357, 2.037828], [2.488313, 2.687357, 10.189138], [2.488313, 2.687357, 18.340448], [1.188573, 1.669909, 4.443407], [1.188573, 1.669909, 12.594717], [1.188573, 1.669909, 20.746027], [4.117809, 1.259318, 4.074209], [4.117809, 1.259318, 12.225519], [4.117809, 1.259318, 20.376829], [1.599191, 4.457682, 4.077102], [1.599191, 4.457682, 12.228412], [1.599191, 4.457682, 20.379722], [4.528427, 4.047091, 3.707904], [4.528427, 4.047091, 11.859214], [4.528427, 4.047091, 20.010524], [5.544231, 5.348129, 6.113483], [5.544231, 5.348129, 14.264793], [3.228687, 3.029643, 6.113483], [3.228687, 3.029643, 14.264793], [3.228687, 3.029643, 22.416103], [-0.0, -0.0, -0.0], [-0.0, 5.717, 8.15131], [-0.0, 5.717, 16.30262], [2.8585, 2.8585, 8.15131], [2.8585, 2.8585, 16.30262], [-0.0, 5.717, 4.075655], [-0.0, 5.717, 12.226965], [-0.0, 5.717, 20.378275], [2.8585, 2.8585, 4.075655], [2.8585, 2.8585, 12.226965], [2.8585, 2.8585, 20.378275], [2.915567, 5.659319, 2.037828], [2.915567, 5.659319, 10.189138], [2.915567, 5.659319, 18.340448], [0.082565, 2.774778, 2.037828], [0.082565, 2.774778, 10.189138], [0.082565, 2.774778, 18.340448], [2.801433, 0.057681, 6.113483], [2.801433, 0.057681, 14.264793], [5.634435, 2.942222, 6.113483], [5.634435, 2.942222, 14.264793], [5.634435, 2.942222, 22.416103], [1.155471, 1.715913, 24.088423], [1.152054, 1.720286, 32.396403], [1.148637, 1.724659, 40.704383], [4.045615, 1.1975, 24.490415], [4.042198, 1.201873, 32.798395], [4.038781, 1.206246, 41.106375], [4.035364, 1.210619, 49.414355], [1.669677, 4.521686, 24.495781], [1.66626, 4.526059, 32.803761], [1.662843, 4.530432, 41.111741], [4.55982, 4.003273, 24.897773], [4.556403, 4.007646, 33.205753], [4.552986, 4.012019, 41.513733], [4.560674, 4.00218, 0.404675], [0.174735, 0.375676, 26.580583], [0.171318, 0.380049, 34.888563], [0.167901, 0.384422, 43.196543], [2.491491, 2.683136, 26.570735], [2.488074, 2.687509, 34.878715], [2.484657, 2.691882, 43.186695], [1.164287, 1.695622, 29.039499], [1.16087, 1.699995, 37.347479], [1.157453, 1.704368, 45.655459], [4.069877, 1.217927, 28.650686], [4.06646, 1.2223, 36.958666], [4.063043, 1.226673, 45.266646], [1.641997, 4.505631, 28.64349], [1.63858, 4.510004, 36.95147], [1.635163, 4.514377, 45.25945], [4.547588, 4.027937, 28.254677], [4.544171, 4.03231, 36.562657], [4.540754, 4.036683, 44.870637], [5.540557, 5.343509, 22.405613], [5.53714, 5.347882, 30.713593], [5.533723, 5.352255, 39.021573], [5.530306, 5.356628, 47.329553], [3.220384, 3.040422, 30.723441], [3.216967, 3.044795, 39.031421], [3.21355, 3.049168, 47.339401], [-0.000854, 5.718093, 24.493098], [-0.004271, 5.722466, 32.801078], [-0.007688, 5.726839, 41.109058], [2.857646, 2.859593, 24.493098], [2.854229, 2.863966, 32.801078], [2.850812, 2.868339, 41.109058], [2.8585, 2.8585, 0.0], [-0.002563, 5.720279, 28.647088], [-0.00598, 5.724652, 36.955068], [-0.009397, 5.729025, 45.263048], [2.855937, 2.861779, 28.647088], [2.85252, 2.866152, 36.955068], [2.849103, 2.870525, 45.263048], [2.925196, 5.652074, 26.574805], [2.921779, 5.656447, 34.882785], [2.918362, 5.66082, 43.190765], [0.084593, 2.777183, 26.585467], [0.081176, 2.781556, 34.893447], [0.077759, 2.785929, 43.201427], [2.790096, 0.067112, 22.41139], [2.786679, 0.071485, 30.71937], [2.783262, 0.075858, 39.02735], [2.779845, 0.080231, 47.33533], [5.627282, 2.946376, 30.708709], [5.623865, 2.950749, 39.016689], [5.620448, 2.955122, 47.324669]]}, "structure_after_relaxing_A": {"symbols": ["O", "O", "O", "O", "O", "O", "O", "O", "O", "O", "O", "O", "O", "O", "O", "O", "O", "O", "O", "O", "O", "O", "O", "O", "O", "O", "O", "O", "O", "O", "O", "O", "O", "Sn", "Sn", "Sn", "Sn", "Sn", "Sn", "Sn", "Sn", "Sn", "Sn", "Sn", "Ba", "Ba", "Ba", "Ca", "Ca", "Ca", "Ba", "Ba", "Ca", "Ca", "Ca", "O", "O", "O", "O", "O", "O", "O", "O", "O", "O", "O", "O", "O", "O", "O", "O", "O", "O", "O", "O", "O", "O", "O", "O", "O", "O", "O", "O", "O", "O", "O", "O", "O", "O", "O", "O", "O", "O", "O", "Zr", "Zr", "Zr", "Hf", "Hf", "Hf", "Hf", "Hf", "Hf", "Hf", "Hf", "Hf", "Hf", "Ba", "Ba", "Ba", "Ca", "Ca", "Ca", "Ba", "Ba", "Ba", "Ba", "Ca", "Ca", "Ca"], "cell": [[5.717, 0.0, 0.0], [0.0, 5.717, 0.0], [-0.011105, 0.014212, 49.417038]], "positions": [[1.191775, 1.659572, 49.028269], [1.188573, 1.669909, 7.783559], [1.187099, 1.671616, 15.936221], [4.117809, 1.259318, 8.152757], [4.117233, 1.256327, 16.304519], [1.592609, 4.473061, 49.402837], [1.599191, 4.457682, 8.149864], [1.60234, 4.458631, 16.303781], [4.528427, 4.047091, 8.519062], [4.531141, 4.044917, 16.666937], [0.170346, 0.387677, 2.03244], [0.172769, 0.368871, 10.189138], [0.174015, 0.365791, 18.339357], [2.529895, 2.682794, 2.040164], [2.488313, 2.687357, 10.189138], [2.493313, 2.684135, 18.340358], [1.181476, 1.680995, 4.445806], [1.188573, 1.669909, 12.594717], [1.200481, 1.658184, 20.738218], [4.115349, 1.259534, 4.082972], [4.117809, 1.259318, 12.225519], [4.130076, 1.262113, 20.386161], [1.599581, 4.463361, 4.049857], [1.599191, 4.457682, 12.228412], [1.597948, 4.445325, 20.383656], [4.529356, 4.053023, 3.708183], [4.528427, 4.047091, 11.859214], [4.53736, 4.036759, 19.99769], [5.550724, 5.346301, 6.111422], [5.544231, 5.348129, 14.264793], [3.224549, 3.035371, 6.112927], [3.228687, 3.029643, 14.264793], [3.215672, 3.031273, 22.422041], [0.004911, -0.006885, -0.026117], [0.0, 5.717, 8.15131], [0.000906, 5.715483, 16.302249], [2.8585, 2.8585, 8.15131], [2.860402, 2.857649, 16.303337], [0.001989, 5.725001, 4.070317], [0.0, 5.717, 12.226965], [0.000737, 5.707572, 20.375991], [2.858689, 2.860746, 4.074741], [2.8585, 2.8585, 12.226965], [2.867652, 2.857956, 20.38095], [2.928078, 5.667495, 2.030708], [2.915567, 5.659319, 10.189138], [2.917695, 5.658214, 18.34433], [0.100155, 2.788876, 2.071386], [0.082565, 2.774778, 10.189138], [0.089173, 2.769955, 18.328966], [2.799297, 0.05772, 6.110053], [2.801433, 0.057681, 14.264793], [5.63048, 2.943231, 6.11956], [5.634435, 2.942222, 14.264793], [5.634181, 2.939993, 22.34561], [1.142057, 1.728919, 24.093872], [1.152054, 1.720286, 32.396403], [1.150683, 1.723468, 40.704044], [4.035218, 1.200134, 24.503148], [4.042198, 1.201873, 32.798395], [4.040718, 1.207269, 41.103767], [4.116365, 1.260392, 49.371609], [1.666023, 4.530919, 24.50609], [1.66626, 4.526059, 32.803761], [1.662666, 4.530238, 41.11408], [4.548255, 4.01473, 24.890775], [4.556403, 4.007646, 33.205753], [4.553356, 4.013545, 41.517211], [4.540024, 4.051287, 0.352409], [0.172128, 0.379199, 26.579421], [0.171318, 0.380049, 34.888563], [0.165538, 0.38844, 43.203852], [2.486539, 2.685985, 26.570131], [2.488074, 2.687509, 34.878715], [2.485858, 2.688745, 43.186522], [1.166121, 1.693503, 29.041791], [1.16087, 1.699995, 37.347479], [1.15058, 1.710939, 45.662442], [4.069975, 1.220704, 28.65311], [4.06646, 1.2223, 36.958666], [4.056349, 1.222024, 45.274451], [1.639192, 4.505541, 28.646641], [1.63858, 4.510004, 36.95147], [1.639189, 4.520398, 45.249869], [4.545236, 4.029761, 28.250884], [4.544171, 4.03231, 36.562657], [4.538458, 4.040104, 44.878296], [5.545078, 5.357959, 22.409124], [5.535324, 5.348064, 30.713114], [5.533723, 5.352255, 39.021573], [5.542498, 5.351082, 47.337408], [3.220267, 3.041961, 30.723161], [3.216967, 3.044795, 39.031421], [3.19675, 3.049702, 47.332649], [-0.002973, 5.72699, 24.497709], [-0.004271, 5.722466, 32.801078], [-0.007004, 5.728361, 41.111368], [2.848651, 2.861669, 24.499511], [2.854229, 2.863966, 32.801078], [2.851548, 2.868526, 41.108999], [2.871142, 2.857987, -0.024654], [-0.004278, 5.721694, 28.647925], [-0.00598, 5.724652, 36.955068], [-0.007167, 5.731322, 45.269481], [2.854023, 2.863236, 28.648281], [2.85252, 2.866152, 36.955068], [2.846803, 2.868919, 45.259866], [2.922322, 5.654267, 26.579328], [2.921779, 5.656447, 34.882785], [2.921428, 5.661676, 43.191415], [0.077836, 2.78285, 26.569353], [0.081176, 2.781556, 34.893447], [0.079001, 2.791597, 43.211949], [2.792026, 0.06607, 22.415153], [2.785913, 0.072063, 30.719715], [2.783262, 0.075858, 39.02735], [2.783863, 0.066859, 47.337853], [5.626873, 2.946229, 30.707109], [5.623865, 2.950749, 39.016689], [5.621805, 2.943154, 47.373963]]}}, "run_times": ["r²SCAN relaxation of a strained layer in the DFT code, 4 runs (20 atoms): 74 to 366 s each on 16 vCPUs (AMD EPYC, Intel Xeon).", "r²SCAN bands and permittivity of a strained layer in the DFT code, 2 runs (20 atoms): 195 to 231 s each on 16 vCPUs (AMD EPYC, Intel Xeon).", "r²SCAN, HSE06, dielectric-dependent hybrid and spin–orbit levels of a strained layer in the DFT code, 2 runs (20 atoms): 137 to 396 s each on 16 vCPUs (AMD EPYC, Intel Xeon).", "r²SCAN relaxation of the superlattice (120 atoms): 251 s on 16 vCPUs (Intel Xeon)."]}